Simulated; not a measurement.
{"formula": "MgFeNpO6", "space_group": "P-31c", "property": "magnetic ground state among collinear orders", "method": {"name": "r²SCAN+U (U = 2.5 eV on Fe and 1 eV on Np)", "program": "dft", "known_error": "On oxides and halides with a U in our tests, it told rightly whether a magnet has a net moment or is an antiferromagnet in 158 of 184, missed measured ordered moments by 0.3 μB on average, and gave an order to 10 of 11 that really have none."}, "notes": ["The moments are spins alone, and a site's is that within a sphere whose radius is about 0.4 of its atom's shortest bond.", "The values with spin–orbit coupling rest on a further run, with no atom moved and the spins started along c. All the others leave it out.", "In our tests on oxides, the gap in r²SCAN with a U missed measured ones by 0.5 eV on average, and was about as often too wide as too narrow.", "With spin–orbit coupling a gap in r²SCAN+U is usually too narrow, so it needn't be nearer the real one than the gap without."], "caution": "Some of these results are doubtful; see the notes after them.", "values": {"magnetic_order": "antiferromagnetic", "kind_of_order_is_decided_in_this_method": true, "net_moment_μB_per_formula_unit": 0.0, "site_moments_μB": {"Fe": [4.04, -4.04], "O": [0.06, -0.06]}, "with_spin_orbit": {"sizes_of_spin_moments_μB": {"Fe": 4.04}}, "without_it_on_the_same_k_points": {"sizes_of_spin_moments_μB": {"Fe": 4.04}}, "list_of_orders": [{"order": "the ground state's order (spins opposed in all of the Fe–Fe pairs at 4.39 Å and 2/3 at 5.20 Å)", "energy_meV_per_magnetic_atom": -13.8}, {"order": "spins opposed in half of the Fe–Fe pairs at 4.39 Å and 2/3 at 5.20 Å", "energy_meV_per_magnetic_atom": -8.2}, {"order": "spins opposed in all of the Fe–Fe pairs at 4.39 Å and none at 5.20 Å", "energy_meV_per_magnetic_atom": -5.3}, {"order": "spins opposed in half of the Fe–Fe pairs at 4.39 Å and none at 5.20 Å", "energy_meV_per_magnetic_atom": -2.7}, {"order": "parallel spins", "energy_meV_per_magnetic_atom": 0}]}, "structure": {"cell": {"a": 5.204, "c": 8.788}, "sites": [["Mg", "2c", "1/3", "2/3", 0.25], ["Fe", "2b", 0, 0, 0], ["Np", "2d", "2/3", "1/3", 0.25], ["O", "12i", 0.0092, 0.3352, 0.6283]], "relaxed_in": "r²SCAN+U (U = 2.5 eV on Fe and 1 eV on Np)", "starting_structure": "a calculated one from the Alexandria database"}, "ground_state": {"method": "r²SCAN+U", "program": "dft", "energy_above_hull_meV_per_atom": 176}, "notes_on_the_results": {"notes": ["By their coarse meshes of k-points, the list's energies can be several meV off.", "Spins are opposed in all of the Fe–Fe pairs at 4.39 Å and in 2/3 at 5.20 Å. The spins form alternating (102) layers, 3.1 Å apart.", "This is the lowest state found from eight collinear starts. The list's distances and energies, per Fe, are from rougher runs with fewer k-points, on the structure relaxed from parallel spins. With the full k-points, and relaxed only where that promised a gain, this state lies 13.8 meV per Fe below parallel spins. Relaxing this order promised next to no gain, so its structure is the one to which the parallel start relaxed. The list leaves out further states, from −2.6 up.", "By our own fit to the orders' energies, the couplings compete. So a non-collinear order, which this search leaves out, is likely to be lower.", "The ground state's band edges weren't searched for again with spin–orbit coupling, so its gap with that may be too wide."]}}